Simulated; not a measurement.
{"formula": "Hf5Zr5Sn6", "space_group": "Amm2", "property": "Mössbauer parameters", "of": {"nucleus": "119Sn"}, "method": {"name": "r²SCAN", "program": "dft", "known_error": "In our tests its isomer shifts missed 27 measured ones by 0.12 mm/s on average, and its splittings were typically a quarter off, and too large for tin(II)."}, "notes": ["The parameters are for atoms at rest. Velocities are for the γ ray of 23.87 keV. The splitting has the sign of eQVzz, for the excited level's tabulated quadrupole moment Q of −132 mb (Stone, IAEA, INDC(NDS)-0833, 2021). A site's number counts its element's sites in the structure's order.", "The isomer shift is against CaSnO₃ or SnO₂, from the density at the nucleus by a straight line that is fitted to the measured shifts of 27 sites. How well it ranks similar crystals hasn't been tested.", "Spin–orbit coupling is left out, which can move the gradients at and beside Hf and Sn. In our tests it moved some heavy elements' by next to nothing, and Bi's in Bi₂Se₃ by over half."], "values": {"sites": {"Sn1": {"isomer_shift_mm_per_s": 1.62, "quadrupole_splitting_mm_per_s": -0.9, "Vzz_1e21_V_per_m2": 10.0, "asymmetry": 0.71, "Vzz_axis": "along a"}, "Sn2": {"isomer_shift_mm_per_s": 1.62, "quadrupole_splitting_mm_per_s": -0.97, "Vzz_1e21_V_per_m2": 11.1, "asymmetry": 0.61, "Vzz_axis": "along a"}, "Sn3": {"isomer_shift_mm_per_s": 1.61, "quadrupole_splitting_mm_per_s": -0.89, "Vzz_1e21_V_per_m2": 10.1, "asymmetry": 0.65, "Vzz_axis": "along a"}, "Sn4": {"isomer_shift_mm_per_s": 1.63, "quadrupole_splitting_mm_per_s": -0.91, "Vzz_1e21_V_per_m2": 10.2, "asymmetry": 0.68, "Vzz_axis": "along a"}}, "mean_isomer_shift_mm_per_s": 1.62}, "structure": {"cell": {"a": 5.752, "b": 14.627, "c": 8.48}, "sites": [["Hf", "2a", 0, 0, 0], ["Hf", "8f", 0.2499, 0.1668, 0.2509], ["Zr", "2b", 0.5, 0, 0.5008], ["Zr", "4d", 0, 0.1232, 0.6278], ["Zr", "4e", 0.5, 0.123, 0.8745], ["Sn", "2a", 0, 0, 0.3574], ["Sn", "2b", 0.5, 0, 0.1434], ["Sn", "4d", 0, 0.1959, 0.9475], ["Sn", "4e", 0.5, 0.1964, 0.5545]], "relaxed_in": "r²SCAN", "starting_structure": "a calculated one from the Alexandria database"}, "ground_state": {"method": "r²SCAN", "program": "dft", "energy_above_hull_meV_per_atom": 0, "magnetic_order": "none"}, "notes_on_the_results": {"notes": ["By Löwdin's projections, Sn2's valence shell holds 1.27 s and 3.15 p electrons, of which the p orbital along the axis of Vzz holds 0.99 electrons, and the two across it 1.08 each on average; Sn3's valence shell holds 1.27 s and 3.16 p electrons, of which the p orbital along the axis of Vzz holds 0.99 electrons, and the two across it 1.09 each on average; Sn4's valence shell holds 1.28 s and 3.16 p electrons, of which the p orbital along the axis of Vzz holds 0.99 electrons, and the two across it 1.08 each on average. These counts move charge from anions to cations, so they compare only between sites with like neighbours, and to about 0.03 electron. In our tests an imbalance of under 0.2 electron followed the gradient poorly. In a few test crystals an s electron was worth about +3.6 mm/s of shift, and a p electron −0.4."]}, "run_times": {"this_property": ["r²SCAN single point with electric field gradients, 2 runs (16 atoms): 32 s (240 k-points) and 57 s (576 k-points) on 16 vCPUs (AMD EPYC).", "r²SCAN single point (16 atoms, 240 k-points): 45 s on 16 vCPUs (AMD EPYC).", "Together these used 36 vCPU-minutes."]}}